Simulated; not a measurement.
{"formula": "Na2AgBiBr6", "space_group": "R3", "property": "effective masses", "method": {"name": "r²SCAN+rVV10 without spin–orbit coupling or phonons, as the bare bands' conductivity masses, averaged over each edge's carriers at 300 K", "program": "The DFT code and BoltzTraP2 26.3.1", "known_error": "Without spin–orbit coupling, masses in compounds of Tl, Pb, Bi, Po or At can be far off, and in our tests on two lead chalcogenides were about four times the measured ones or more."}, "notes": ["A carrier's mass is the harmonic mean over directions.", "The distance to the next band is the least at one k-point, among the states within 0.1 eV of the edge.", "Spin–orbit coupling on its heavy atoms can change the masses markedly.", "Coordinates of k are in the reciprocal axes of the conventional cell.", "The remaining notes are on the crystal's structure and ground state.", "r²SCAN+rVV10 puts Cu's and Ag's filled d levels too high, so such a compound's gap is typically 1 to 2 eV too narrow, and can close.", "With spin–orbit coupling a gap in r²SCAN+rVV10 is usually too narrow, so it needn't be nearer the real one than the gap without."], "structure": {"cell": {"a": 7.255, "c": 19.633}, "sites": [["Na", "3a", 0, 0, 0], ["Na", "3a", 0, 0, 0.4941], ["Ag", "3a", 0, 0, 0.1945], ["Bi", "3a", 0, 0, 0.6874], ["Br", "9b", 0.0253, 0.6746, 0.2624], ["Br", "9b", 0.0343, 0.3482, 0.7654]], "relaxed_in": "r²SCAN+rVV10", "starting_structure": "a calculated one from the Alexandria database"}, "values": {"electron_mass_mₑ": 0.84, "electron_masses_by_direction_mₑ": {"in the ab plane": 1.1, "along c": 0.55}, "electron_density_of_states_mass_mₑ": 1.9, "effective_density_of_conduction_states_at_300_K_per_cm3": 6.4e+19, "conduction_bottom_at": "zone-boundary point k = (0.5, 0, 0.5)", "distance_to_the_next_conduction_band_eV": 0.73, "hole_mass_mₑ": 1.0, "hole_masses_by_direction_mₑ": {"in the ab plane": 1.1, "along c": 0.98}, "hole_density_of_states_mass_mₑ": 2.4, "effective_density_of_valence_states_at_300_K_per_cm3": 9.4e+19, "valence_top_at": "zone-boundary point k = (0, 0.5, 1)", "distance_to_the_next_valence_band_eV": 0.3}, "ground_state": {"method": "r²SCAN+rVV10", "program": "dft", "energy_above_hull_meV_per_atom": 15, "magnetic_order": "none"}, "run_times": {"this_property": ["r²SCAN+rVV10 single point with band energies, 5 runs (10 atoms, 50 k-points): from 4 s (bands at 40 k-points) to 33 s (bands at 262 k-points) on 16 vCPUs, summing to 1.8 min.", "BoltzTraP2, band interpolation and Boltzmann transport (10 atoms, 3 bands, 553 irreducible k-points): 4 s on 4 vCPUs (AMD EPYC).", "Together these used 30 vCPU-minutes."]}}